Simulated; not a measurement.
{"formula": "Li4GeIrO6", "space_group": "C2", "property": "electric field gradients and quadrupole couplings", "method": {"name": "r²SCAN", "program": "dft", "known_error": "These runs use the DFT code's usual PAW data, as the ground state did."}, "notes": ["The gradients are for atoms at rest. Vzz is the tensor's principal value of largest size. A coupling is the size of eQVzz/h, for the isotope's tabulated quadrupole moment Q (Stone, IAEA, INDC(NDS)-0833, 2021). A site's number counts its element's sites in the structure's order.", "Spin–orbit coupling is left out, which can move the gradients at and beside Ir. In our tests it moved some heavy elements' by next to nothing, and Bi's in Bi₂Se₃ by over half.", "The gradients are those of the magnetic state, whose order, uneven filling of the orbitals or slight distortion can give a site a gradient or an asymmetry that the structure's symmetry forbids. Where it makes a site's atoms differ, the largest is given. An NQR line leaves out the hyperfine field of that order, which would split it.", "The gradient at Ir depends on how its open d shell is filled, which spin–orbit coupling, left out here, can change. In our tests on four salts of Fe with nearly degenerate d orbitals, the splittings were mostly 1.6 to 3 times too large.", "The remaining notes are on the crystal's structure and ground state.", "The magnetic orders were compared without spin–orbit coupling, which is strong on Ir, and can change which is lowest.", "r²SCAN can choose the wrong magnetic order, or give one to a crystal that really has none."], "caution": "The crystal's structure or ground state is in some doubt; see the notes after the results.", "structure": {"cell": {"a": 5.124, "b": 8.726, "c": 5.053, "beta": 110.35}, "sites": [["Li", "2a", 0, 0, 0], ["Li", "2a", 0, 0.3208, 0], ["Li", "2a", 0, 0.6697, 0], ["Li", "2b", 0, 0.168, 0.5], ["Ge", "2b", 0, 0.4962, 0.5], ["Ir", "2b", 0, 0.8342, 0.5], ["O", "4c", 0.2241, 0.657, 0.7272], ["O", "4c", 0.2348, 0.4892, 0.2756], ["O", "4c", 0.2397, 0.3451, 0.7297]], "relaxed_in": "r²SCAN", "starting_structure": "a calculated one from the Open Quantum Materials Database"}, "values": {"sites": {"Li1": {"Vzz_1e21_V_per_m2": 0.127, "asymmetry": 0.21, "isotope": "7Li", "quadrupole_coupling_size_MHz": 0.122, "highest_NQR_line_MHz": 0.062}, "Li2": {"Vzz_1e21_V_per_m2": -0.034, "asymmetry": 0.73, "isotope": "7Li", "quadrupole_coupling_size_MHz": 0.033, "highest_NQR_line_MHz": 0.018}, "Li3": {"Vzz_1e21_V_per_m2": -0.1, "asymmetry": 0.27, "isotope": "7Li", "quadrupole_coupling_size_MHz": 0.097, "highest_NQR_line_MHz": 0.049}, "Li4": {"Vzz_1e21_V_per_m2": -0.011, "asymmetry": 0.23, "isotope": "7Li", "quadrupole_coupling_size_MHz": 0.011, "highest_NQR_line_MHz": 0.006}, "Ge": {"Vzz_1e21_V_per_m2": 1.97, "asymmetry": 0.42, "isotope": "73Ge", "quadrupole_coupling_size_MHz": 9.34, "highest_NQR_line_MHz": 1.53}, "Ir": {"Vzz_1e21_V_per_m2": -30.3, "asymmetry": 0.26, "Vzz_axis": "at 86° to its shortest bond (to O)", "isotope": "191Ir", "quadrupole_coupling_size_MHz": 598, "highest_NQR_line_MHz": 303}, "O1": {"Vzz_1e21_V_per_m2": -9.38, "asymmetry": 0.43, "isotope": "17O", "quadrupole_coupling_size_MHz": 5.81, "highest_NQR_line_MHz": 1.69}, "O2": {"Vzz_1e21_V_per_m2": 6.25, "asymmetry": 0.74, "isotope": "17O", "quadrupole_coupling_size_MHz": 3.87, "highest_NQR_line_MHz": 1.07}, "O3": {"Vzz_1e21_V_per_m2": -9.29, "asymmetry": 0.62, "isotope": "17O", "quadrupole_coupling_size_MHz": 5.75, "highest_NQR_line_MHz": 1.62}}}, "ground_state": {"method": "r²SCAN", "program": "dft", "energy_above_hull_meV_per_atom": 17, "magnetic_order": "antiferromagnetic"}, "notes_on_the_results": {"notes": ["By Löwdin's projections in the DFT code, Ir's d orbitals hold 7.08 electrons, and dxy + dx²−y² − (dxz + dyz)/2 − dz² is −0.57, with z along the axis of Vzz. These counts move charge from anions to cations, so they compare only between sites with like neighbours, and to about 0.03 electron. A positive imbalance makes Vzz more positive, but uneven p orbitals, which aren't counted, often outweigh it.", "The gradient at Ir is less sure than the known error says.", "The remaining notes are on the crystal's structure and ground state.", "Without a U, the gap in r²SCAN of a compound with moments on an open d shell can be several times too narrow.", "We don't give the band gap with spin–orbit coupling, which is in doubt."]}, "run_times": {"this_property": ["r²SCAN single point with electric field gradients (24 atoms, 432 k-points, spin-polarised): 68 s on 16 vCPUs (Intel Xeon).", "r²SCAN single point (24 atoms, 432 k-points, spin-polarised): 89 s on 16 vCPUs (Intel Xeon).", "Together these used 42 vCPU-minutes."]}}